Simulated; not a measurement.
{"formula": "Cu2PdAlSe4", "space_group": "I-42m", "property": "orbital make-up of the electronic states", "method": {"name": "r²SCAN, with Löwdin's projections of the states", "program": "our DFT code", "known_error": "In our tests on 61 crystals, our DFT code and VASP agreed within 0.05 eV on a centre and 1 point on a share nine times in ten, but another choice of orbitals often changes a share by 10 to 60% of itself, and typically moves a centre by 0.1 eV, or by 0.3 for an early metal's d and 0.7 for a metal's p."}, "notes": ["Our DFT code projects the states on free atoms' orbitals, made orthogonal by Löwdin's method, and our own script averages over energy, so counts and shares are approximate.", "A shell's centre is the mean energy of the middle 80% of its filled states, over all its element's atoms, and its marks are the means around their 10% and 90% points. Its count includes its share of the bonds, so a formally empty shell has one too.", "Energies are from the Fermi level, and states are counted down to −12 eV, or −17 for Al 3p and Se 4p. A shell may have gaps between its marks, so its centre is a mean and needn't be a level. Weight in a distant band can pull a mark far out, and the centre too.", "Densities of states are of both spins, and are converged to about 5%, except beside narrow peaks and in dips. Those at the Fermi level are averaged over about 0.1 eV, so beside a steep edge they take in its tail.", "The rest of the states lies in shells that aren't named, such as most elements' outer s, or in no orbital, as between the atoms. Most metals' empty p shells aren't projected on, so their neighbours' counts and shares take in part of that weight.", "These states are calculated without spin–orbit coupling, which would split Se 4p."], "structure": {"cell": {"a": 5.605, "c": 10.981}, "sites": [["Cu", "4d", 0, 0.5, 0.25], ["Pd", "2a", 0, 0, 0], ["Al", "2b", 0, 0, 0.5], ["Se", "8i", 0.2437, 0.2437, 0.3703]], "relaxed_in": "r²SCAN", "starting_structure": "a calculated one from the Alexandria database"}, "values": {"filled_shells": {"Cu 3d": {"electrons_per_atom": 9.6, "centre_eV": -2.41, "lower_mark_eV": -3.9, "upper_mark_eV": -1.1}, "Pd 4d": {"electrons_per_atom": 9.0, "centre_eV": -2.54, "lower_mark_eV": -4.4, "upper_mark_eV": -0.6}, "Al 3p": {"electrons_per_atom": 1.7, "centre_eV": null, "lower_mark_eV": null, "upper_mark_eV": -1.2}, "Se 4p": {"electrons_per_atom": 4.6, "centre_eV": -3.53, "lower_mark_eV": -5.5, "upper_mark_eV": -0.7}}, "states_at_the_fermi_level_per_eV_per_atom": 0.57, "mean_states_per_eV_per_atom_in_ranges_from_the_fermi_level": {"−1.5 to 0 eV": 0.87, "−0.3 to 0 eV": 0.67, "0 to 0.3 eV": 0.62, "0 to 1.5 eV": 0.25}, "shares_at_the_fermi_level_percent": {"Se 4p": 51, "Pd 4d": 26, "Cu 3d": 16, "Al 3p": 2, "the rest": 6}, "states_at_the_fermi_level_per_eV_per_atom_of_its_element": {"Cu 3d": 0.36, "Pd 4d": 1.18, "Al 3p": 0.081, "Se 4p": 0.58}}, "ground_state": {"method": "r²SCAN", "program": "our DFT code", "energy_above_hull_meV_per_atom": 109, "magnetic_order": "none"}, "notes_on_the_results": {"notes": ["Part of Al 3p lies far down, among the s bands, which pull its lower mark down to −13.6 eV, and can pull its centre too, which comes out at −6.45 eV, so neither is given as a value.", "Within 1.5 eV of the Fermi level the density of states, per eV and atom and averaged over about 0.1 eV, is highest (1.20) at the lower end of that range. Within 1.5 eV of the Fermi level it is lowest (0.000) at the upper end of that range."]}, "run_times": {"this_property": ["Our DFT code, r²SCAN single point with density of states (8 atoms, 7×7×7 k-mesh, 13×13×13 k-mesh for the density of states): 18 s on 16 vCPUs (AMD EPYC)."]}}